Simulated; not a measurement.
{"formula": "CeP2", "space_group": "Cc", "property": "band gap", "method": {"name": "HSE06, without phonons or spin–orbit coupling", "program": "dft", "known_error": "We have no test on such magnets, and in our tests on 44 magnetic insulators of 3d metals HSE06 missed the measured gap by 0.7 eV on average."}, "notes": ["The least direct gap is taken within one spin.", "Coordinates of k are in the reciprocal axes of the conventional cell.", "The remaining notes are on the crystal's structure and ground state.", "r²SCAN leaves the 4f electron of trivalent Ce at the Fermi level, which can make an insulator a metal. A partly filled 4f shell has several states in r²SCAN, and a calculation can end in one that is up to 0.1 eV per atom above the lowest.", "r²SCAN can choose the wrong magnetic order, or give one to a crystal that really has none."], "caution": "The crystal's structure or ground state is in some doubt; see the notes after the results.", "values": {"band_gap_eV": 0.98, "gap_type": "indirect", "valence_top_at": "Γ", "conduction_bottom_at": "zone-boundary point k = (0, 1, 0)", "least_direct_gap_eV": 1.27, "least_direct_gap_at": "zone-boundary point k = (0, 1, 0)"}, "structure": {"cell": {"a": 12.41, "b": 13.841, "c": 8.743, "beta": 134.76}, "sites": [["Ce", "4a", 0, 0.0417, 0], ["Ce", "4a", 0.0724, 0.2731, 0.2998], ["Ce", "4a", 0.2776, 0.3084, 0.9049], ["Ce", "4a", 0.395, 0.0388, 0.1986], ["P", "4a", 0.0985, 0.1216, 0.7922], ["P", "4a", 0.1897, 0.3715, 0.1393], ["P", "4a", 0.2095, 0.4667, 0.3726], ["P", "4a", 0.2162, 0.1277, 0.6858], ["P", "4a", 0.2906, 0.1301, 0.3876], ["P", "4a", 0.3624, 0.255, 0.3196], ["P", "4a", 0.3639, 0.3841, 0.6738], ["P", "4a", 0.4633, 0.1323, 0.9738]], "relaxed_in": "r²SCAN", "starting_structure": "a calculated one from the Materials Project"}, "ground_state": {"method": "r²SCAN", "program": "dft", "energy_above_hull_meV_per_atom": 0, "band_gap_eV": 0.09, "magnetic_order": "ferromagnetic", "kind_of_order_is_decided_in_this_method": false}, "notes_on_the_results": {"notes": ["Both edges belong to the majority spin.", "The remaining notes are on the crystal's structure and ground state.", "The magnetic order is undecided, since the lowest states are too close to rank with confidence."]}, "run_times": {"this_property": ["HSE06 single point with band energies (24 atoms, 16 k-points, bands at 2 k-points, spin-polarised): 2.3 h on 16 vCPUs (AMD EPYC).", "PBEsol+U single point, with its SCF unconverged, 2 runs (24 atoms, 8 k-points, spin-polarised): 12 to 13 min each on 4 vCPUs (Intel Xeon).", "PBEsol+U single point, with its SCF unconverged (24 atoms, 8 k-points, spin-polarised): 12 min on 16 vCPUs (AMD EPYC).", "HSE06 single point, with its SCF unconverged, 2 runs (24 atoms, 16 k-points, spin-polarised): 5.2 to 5.3 min each on 16 vCPUs (AMD EPYC).", "Together these used 45 vCPU-hours."]}}